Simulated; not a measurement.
{"formula": "Si", "space_group": "Fd-3m", "property": "point defect", "of": {"defect": "interstitial Al"}, "method": {"name": "r²SCAN supercell at one k-point, searched from several starting structures in PBEsol, corrected for its size, and set against HSE06's band edges, with the energies of the states that are stable or nearly so from a larger supercell of 128 atoms", "program": "VASP 6.6.1, with our DFT code for the band edges and the permittivity, and pydefect 0.10.1 for the correction", "known_error": "This sort of defect wasn't checked systematically, but donors' levels deeper than 0.1 eV were 0.4 eV from measured ones on average, and anion vacancies' 0.6 eV; formation energies were 0.5 eV off for Schottky and Frenkel pairs, nearly all in halides, and a like calculation of neutral oxygen vacancies was 0.8 eV off; those tests had no larger supercell."}, "notes": ["Charges from +3 to +1 were calculated, in a supercell of 54 atoms whose images lie 11.5 Å apart. There, at one mean-value k-point, away from Γ, VASP relaxed five defect structures with PBEsol, and then, with r²SCAN, the best at each charge that the defect held. A relaxation stops, often at its first step in the second functional, once it is predicted to gain under 4 meV more in the first or 8 meV in the second, and that gain is counted. One that runs out of steps may have up to 50 meV left. The size correction (after Kumagai and Oba) uses a static permittivity of 11.7.", "Only its likeliest places were calculated, so a lower one may have been missed. Only the nearest neighbours are listed, so longer bonds may be left out."], "caution": "Some of these results are doubtful; see the notes after them.", "values": {"host_band_gap_eV": 1.15, "stable_charges": null, "transition_levels": [{"charges": "+1/0", "above_valence_band_eV": 1.12, "below_conduction_band_eV": 0.03, "kind": "shallow donor"}], "formation_energy_with_fermi_level_at_valence_band_top_eV": {"+1": 2.22, "0": 3.34}, "formation_energy_with_fermi_level_in_mid_gap_eV": 2.79, "growth_for_these_energies": {"favours_the_defect": "most", "chemical_potentials_from_elements_at_0_K_eV": {"Al": 0.0}, "in_equilibrium_with": ["elemental Al"]}}, "measured": ["Measured on Si (Fd-3m): defect level above the valence band 0.17 eV (for Al, donor, interstitial, after irradiation)."], "structure": {"origin_choice": 2, "cell": {"a": 5.444}, "sites": [["Si", "8a", 0.125, 0.125, 0.125]], "relaxed_in": "r²SCAN", "starting_structure": "a measured one from the Crystallography Open Database"}, "ground_state": {"method": "r²SCAN", "program": "our DFT code", "energy_above_hull_meV_per_atom": 0, "magnetic_order": "none"}, "notes_on_the_results": {"notes": ["Aligned by the mean electrostatic potential, HSE06's valence-band top lies 0.27 eV below r²SCAN's, and its conduction-band bottom 0.09 eV above r²SCAN's, whose gap is 0.79 eV with the supercell's settings. Unless it is said below, a deep level stays put while those edges move, so its depth changes by that edge's shift.", "With r²SCAN, VASP also relaxed the states that are stable or nearly so in a larger supercell, of 128 atoms whose images lie 15.4 Å apart, and corrected them likewise. That changed their energies by −0.03 eV at +2 and +0.01 eV at +1. The results include those changes, while the structures and any other state's energy are the first cell's. Counting from the valence-band top, the first cell alone gave (+1/0) shallow, about 0.028 eV from the conduction-band bottom by a hydrogen-like model.", "The level (+1/0) is shallow: no supercell had that charge, and a hydrogen-like model with a calculated band mass of 0.28 free-electron masses binds it by roughly 0.028 eV.", "At a charge of +1, it has 10 Si at 2.47 to 2.78 Å.", "No run was made at a charge of 0, so a deeper state there isn't ruled out. No run was made at a negative charge, since the search stops where PBEsol shows no level of the defect's own for more electrons, so such a state isn't ruled out.", "This method gives each carrier all of its band edge's move from r²SCAN to HSE06, or none of it, though a carrier may really take a part. Carriers in a wide orbital are given all of it, which raises the calculated state by 0.5 eV at a charge of +3 and 0.3 eV at +2, and may be too much. So the energy at a charge of +3 or +2 turns on that, and isn't settled. That leaves the list of stable charges unsettled.", "These numbers aren't settled, and are only for information. The charges that came out stable are +1 and 0. With the Fermi level at the valence-band top, the formation energy came out at 2.87 eV at a charge of +3 and 2.24 eV at +2.", "The remaining notes are on the crystal's structure and ground state.", "At its size, the gap in r²SCAN is typically 20 to 40% too narrow, by our tests, and can be under half the real one."]}, "run_times": {"this_property": ["Our DFT code, r²SCAN single point (2 atoms, 6×6×6 k-mesh): 5 s on 4 vCPUs (Intel Xeon).", "Our DFT code, HSE06 single point with band energies (2 atoms, 7×7×7 k-mesh, bands at 3 k-points): 4 s on 16 vCPUs (Intel Xeon).", "Our DFT code, r²SCAN single point with band energies (2 atoms, 432 k-points, bands at 4 k-points): 5 s on 4 vCPUs (Intel Xeon).", "Our DFT code, r²SCAN DFPT Γ-point phonons, permittivity and Born charges with their ground state (2 atoms, 7×7×7 k-mesh, 12×12×12 k-mesh for the density and further k-points of its own for the field's response): 14 s on 4 vCPUs (Intel Xeon).", "pydefect, finite-size charge corrections, 10 runs: 1 to 5 s each on 4 vCPUs (AMD EPYC), summing to 24 s.", "Its runs, timed or not, include those on the perfect crystal, and any on an element, but not those behind its hull of competing phases."]}}